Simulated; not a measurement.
{"formula": "Tl6TeO6", "space_group": "R-3", "property": "surface energy and band edges", "of": {"face": "(0 1 -1 2)", "termination": "TlO, with Tl at 0.50 Å beneath it as cut"}, "method": {"name": "r²SCAN on a slab, with HSE06 for the band edges that are marked so", "program": "dft", "known_error": "In our tests on ten faces, ionisation energies were on average 0.4 eV off in HSE06 and 0.8 in r²SCAN, and up to 1.1 and 1.7 too low (MgO), and seven faces' affinities 0.3 and 0.4 eV off on average, and up to 0.9 and 1.2; the surface energy is untested."}, "notes": ["The cut breaks 6.5 Tl–O (2.53 Å) bonds per nm², besides 6.5 Tl–O (2.95 Å) contacts, for the two new faces together.", "The slab is bare and stoichiometric. A learned potential (PET-OMat) chose its cut and starting positions, from which r²SCAN relaxed it, with its middle held. A reconstruction may have been missed.", "The remaining notes are on the crystal's structure and ground state.", "The gap in r²SCAN is typically 20 to 30% too narrow, by our tests."], "caution": "Some of these results are doubtful; see the notes after them.", "structure": {"cell": {"a": 9.647, "c": 9.426}, "sites": [["Tl", "18f", 0.0507, 0.2364, 0.6707], ["Te", "3a", 0, 0, 0], ["O", "18f", 0.1657, 0.1654, 0.8809]], "relaxed_in": "r²SCAN", "starting_structure": "a calculated one from the Materials Project", "slab": {"atoms": 65, "thickness_A": 20.5, "surface_cell": {"a": 6.39, "b": 9.65, "gamma": 90.0}}}, "values": {"surface_energy_J_per_m2": 0.2, "ionisation_energy_eV": 4.84, "electron_affinity_eV": 2.71, "ionisation_energy_hse06_eV": 5.09, "electron_affinity_hse06_eV": 2.56, "gap_at_face_eV": 2.13, "tensile_surface_stress_averaged_over_directions_N_per_m": 0.0, "outer_atoms_move_out_from_slab_middle_A": {"O": -0.12, "Tl": 0.75}}, "ground_state": {"method": "r²SCAN", "program": "dft", "energy_above_hull_meV_per_atom": 0, "magnetic_order": "none"}, "notes_on_the_results": {"notes": ["Relaxing moves Tl atoms by up to 1.9 Å, so the values are of a face that has rearranged, and may no longer end as it was cut.", "The values leave out spin–orbit coupling, which takes the crystal's gap from 2.13 to 2.04 eV, and can move both band edges.", "The remaining notes are on the crystal's structure and ground state.", "The crystal's relaxation moved far from the starting structure."]}, "run_times": {"this_property": ["The learned potential PET-OMat, first guess at the structure, which DFT may not use (13 atoms): 11 s on 4 vCPUs (Intel Xeon).", "The learned potential PET-OMat, screening and relaxations of candidate slabs, 3 runs (at most 128 atoms): from 60 s (1 face) to 9.4 min (14 faces) on 16 vCPUs (AMD EPYC), summing to 12 min.", "r²SCAN relaxation in a fixed cell, 6 runs (cell with vacuum): from 16 s (39 atoms, 6 k-points, 5 steps) to 1.8 min (65 atoms, 6 k-points, 17 steps) on 16 vCPUs, summing to 3.9 min.", "r²SCAN single point, 6 runs (cell with vacuum): from 15 s (39 atoms, 16 k-points) to 73 s (65 atoms, 12 k-points) on 16 vCPUs, summing to 3.2 min.", "r²SCAN single point, 6 runs: from 16 s (13 atoms, 4×4×4 k-mesh) to 64 s (39 atoms, 4 k-points, cell with vacuum) on 4 vCPUs (Intel Xeon), summing to 3.8 min.", "r²SCAN single point with band energies, 3 runs (cell with vacuum): from 24 s (39 atoms, 16 k-points, bands at 20 k-points) to 86 s (65 atoms, 12 k-points, bands at 20 k-points) on 16 vCPUs, summing to 2.8 min.", "r²SCAN single point with band energies (13 atoms, 54 k-points, bands at 1 k-point): 6 s on 4 vCPUs (Intel Xeon).", "HSE06 single point with band energies (13 atoms, 54 k-points, bands at 4 k-points): 39 s on 16 vCPUs (Intel Xeon).", "HSE06 single point, 3 runs (4 k-points, cell with vacuum): from 41 s (26 atoms) to 1.8 min (39 atoms) on 16 vCPUs (Intel Xeon), summing to 3.2 min.", "Together these used 7.1 vCPU-hours.", "These runs were for 3 cuts of its faces together."]}}